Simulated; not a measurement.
{"step": "CH2C(CH)OH* → CH2C(CH)O* + H*", "face": "Cu(111)", "about": "Part of a network of reactions for the thermal atomic layer deposition of Cu on itself. The slab was cut from the crystal at rev-vdW-DF2's lattice (a = 3.608 Å), and is 6.2 Å thick, with its lowest 50% of atoms held. In rev-vdW-DF2's tests of this slab with Cl, CO and an adatom, a finer k-mesh than the energies' moved an energy of adsorption by up to 0.02 eV (1.4%), a wider cell (where the site was the same) by 0.03 eV (2.2%), and more held layers by 0.04 eV (3.0%), where the percentages are of those energies' mean size.", "method": "Plane-wave PAW DFT in our DFT code. rev-vdW-DF2 made the structures and vibrations, from starts that learned potentials proposed, and r²SCAN+rVV10, optB88-vdW and RPBE are single points on those structures. optB88-vdW is close kin to rev-vdW-DF2, so their agreement shows little, and RPBE has no dispersion, so it binds large fragments too weakly. A star marks what is adsorbed. Each fragment is alone in its cell on a clean face, where a film that grows is crowded and rough. Energies are electronic, with no zero-point energy unless they say so. The slab is Cu64, with its lowest 32 atoms held, in a cell of 0.90 nm² by 22.5 Å, with a dipole correction. Its k-mesh is 2×2 shifted for structures and 4×4 shifted for energies, which are extrapolated from a Gaussian smearing of 0.2 eV. Each energy had a search for lower electronic states. rev-vdW-DF2's also tested for a magnet, and the other methods have spin only where it found one. Wavenumbers are with the slab held still, so by the reduced mass the stretch of a bond to one of its atoms is too low, by up to about half where that atom is much the lighter. Reactants and products are each at their lowest found, and apart, from runs that aren't among those timed here. Atoms count as bonded within 1.22 times the sum of their covalent radii plus 0.1 Å, and hollows of different stacking aren't told apart.", "search": "The learned potential PET-MAD began 18 scans and 40 guesses with the bonds half made, and refined the lowest, which it also tried at 24 other places. Another learned potential climbed from 32 copies of the lowest tops. DFT tried 3 of the lowest paths, and a lower one may exist. Moves between sites and conformers are taken to be faster than the step. One calculator jumped between all these structures, which is the likely cause of any warning on its trajectory's energy.", "known_errors": ["Against 15 barriers of small molecules on Ru, Rh, Ir and NiAl, derived from measurements (three are those of functionals that match molecular beams, one of them RPBE), the mean absolute error was 0.41 eV (46% of the mean size) in rev-vdW-DF2, 0.50 (55%) in r²SCAN+rVV10, 0.35 (39%) in optB88-vdW and 0.16 (18%) in RPBE. On average rev-vdW-DF2 put the 7 from the gas 0.56 eV (77%) too low, the 5 splittings on the surface 0.29 eV (31%) too low and the 3 recombinations 0.28 eV (22%) too high. In rev-vdW-DF2, 29 differences between them of over 0.2 eV (0.87 on average) were 58% off, and 86% had the right sign. So rev-vdW-DF2 missed our pass mark (0.2 eV and 25%, with differences under 50% off and 85% right in sign). RPBE met it. Trends between faces are barely tested. No measured case had a halogen, a precursor or a large ligand, or was on Mo or a silicide.", "A random 162 steps were searched again on PET-MAD alone, about three times as hard and from another seed. In rev-vdW-DF2 its top was over 0.1 eV lower (about 14% of a typical barrier) in 24, and that much higher in 11. Only 10 of the lower ones were converged saddles that lead to the products, and those were at most 0.5 eV lower.", "As a test of the program alone, VASP made r²SCAN+rVV10 single points on the same structures for 1099 steps of smaller fragments without spin. Its barriers differed from our DFT code's by a mean 0.004 eV (0.6% of their mean size), and by at most 0.03."], "outcome": "The top is a saddle that was converged on DFT's forces, with a negative curvature along its mode. DFT relaxations from its two sides gave the structures before and after it. Those could stop at 0.05 eV/Å, so either may be a shelf and no true minimum.", "top_above_the_reactants_eV": {"rev-vdW-DF2": 1.29, "r²SCAN+rVV10": 1.31, "optB88-vdW": 1.32, "RPBE": 1.46, "range": "0.17 eV, 13% of their mean size (0.03 eV without RPBE)"}, "reaction_energy_eV": {"rev-vdW-DF2": 0.42, "r²SCAN+rVV10": 0.26, "optB88-vdW": 0.39, "RPBE": 0.64, "range": "0.38 eV, 89% of their mean size (0.16 eV without RPBE)", "signs": "agree"}, "rates": {"about": "By transition-state theory, at kT/h over the highest in free energy of the top and the two sides, with no tunnelling, diffusion or count of equivalent paths. Where two fragments meet, a constant is per site, and is to be multiplied by both coverages. The adsorbate's atoms vibrate harmonically on a rigid slab, with imaginary modes and those under 50 cm⁻¹ raised to that, which understates the entropy of what is loosely bound.", "°C": [200, 300, 400], "forward": {"rev-vdW-DF2_zero_point_change_to_the_top_eV": -0.22, "rev-vdW-DF2_prefactor_over_the_top_at_300_°C_per_s": "3.7e+12", "log10_rate_constant_per_s": {"rev-vdW-DF2": [1.1, 3.1, 4.6], "r²SCAN+rVV10": [0.9, 3.0, 4.5], "optB88-vdW": [0.8, 2.9, 4.4], "RPBE": [-0.7, 1.7, 3.4], "range": [1.8, 1.4, 1.2], "range_without_RPBE": [0.3, 0.2, 0.2]}}, "backward": {"rev-vdW-DF2_zero_point_change_to_the_top_eV": -0.08, "rev-vdW-DF2_prefactor_over_the_top_at_300_°C_per_s": "2.5e+13", "log10_rate_constant_per_s": {"rev-vdW-DF2": [4.8, 6.4, 7.5], "r²SCAN+rVV10": [2.9, 4.8, 6.2], "optB88-vdW": [4.3, 5.9, 7.1], "RPBE": [5.4, 6.9, 7.9], "range": [2.5, 2.1, 1.7], "range_without_RPBE": [1.9, 1.6, 1.3]}}}, "in_rev-vdW-DF2": {"apart": {"CH2C(CH)OH*": "C to 3 Cu; C to 1 Cu (×2)", "CH2C(CH)O*": "C to 3 Cu; C to 1 Cu (×2); O to 2 Cu", "H*": "H to 3 Cu"}, "along_the_path": {"before": {"eV_against_the_top_on_the_structures_mesh": -1.31, "parting_O7–H8_Å": 0.98, "bonded": "C to 3 Cu; C to 1 Cu (×2)"}, "top": {"eV_against_the_top_on_the_structures_mesh": 0.0, "parting_O7–H8_Å": 1.5, "bonded": "C to 3 Cu; C to 1 Cu (×2); O to 1 Cu; H to 1 Cu"}, "after": {"eV_against_the_top_on_the_structures_mesh": -0.66, "parting_O7–H8_Å": 2.77, "bonded": "C to 3 Cu; C to 1 Cu (×2); O to 2 Cu; H to 3 Cu"}}, "at_the_top": {"bonds_to_the_slab_Å": {"C1–Cu(s)": [1.95, 2.09, 2.25], "C3–Cu(s)": [2.15], "C4–Cu(s)": [2.25], "O7–Cu(s)": [2.15], "H8–Cu(s)": [1.84]}, "own_bonds_Å": {"C1–H2": 1.11, "C1–C3": 1.47, "C3–C4": 1.42, "C4–H5": 1.09, "C4–H6": 1.09, "C3–O7": 1.32}, "bader_charge_e": -0.81, "bader_charges_e": {"C1": -0.45, "H2": 0.06, "C3": 0.59, "C4": -0.15, "H5": 0.05, "H6": 0.05, "O7": -1.03, "H8": 0.07}, "work_function_eV": {"clean": 5.02, "with_it": 4.82}, "d_band_centre_of_the_bonded_atoms_when_clean_eV": -2.44, "largest_move_of_a_slab_atom_Å": 0.2, "wavenumbers_cm-1": "1084i 100 146 184 219 241 346 440 491 574 625 691 717 810 858 895 966 1020 1230 1301 1423 2914 3038 3132", "structure_Å": "C1 0.00 0.00 1.48; H2 0.78 0.43 2.13; C3 -1.36 0.10 2.03; C4 -1.93 1.37 2.31; H5 -1.28 2.20 2.55; H6 -2.95 1.40 2.69; O7 -2.13 -0.98 2.05; H8 -1.37 -1.92 1.15; Cu(s) 0.02 -1.36 0.08; Cu(s) -1.41 1.12 0.13; Cu(s) 1.14 0.98 0.03; Cu(s) -2.71 -1.27 0.00"}}, "run_times": ["a search for a fragment's poses with the learned potential PET-MAD (72 atoms): 381 s on 16 vCPUs (AMD EPYC).", "a search for a step's saddles with the learned potential PET-MAD (72 atoms): 432 s on 16 vCPUs (Intel Xeon).", "rev-vdW-DF2 search for a saddle and its ends in our DFT code, with the learned potential PET-MAD choosing the steps (72 atoms): 999 s on 16 vCPUs (AMD EPYC).", "rev-vdW-DF2 relaxation of a slab in our DFT code (64 atoms): 33 s on 16 vCPUs (AMD EPYC).", "rev-vdW-DF2 single point on a slab in our DFT code, with a search for lower electronic states, 3 runs (64 to 72 atoms): 61 to 339 s each on 16 vCPUs (AMD EPYC, Intel Xeon).", "r²SCAN+rVV10 single point on a slab in our DFT code, with a search for lower electronic states, 2 runs (64 to 72 atoms): 156 to 273 s each on 16 vCPUs (AMD EPYC, Intel Xeon).", "optB88-vdW single point on a slab in our DFT code, with a search for lower electronic states, 2 runs (64 to 72 atoms): 51 to 84 s each on 16 vCPUs (AMD EPYC, Intel Xeon).", "RPBE single point on a slab in our DFT code, with a search for lower electronic states, 2 runs (64 to 72 atoms): 42 to 126 s each on 16 vCPUs (AMD EPYC, Intel Xeon).", "searches for saddles and their ends with a learned potential, and not DFT (72 atoms): 18 s on one shared H100.", "rev-vdW-DF2 force constants of an adsorbate by finite differences in our DFT code, 2 runs (72 atoms): 323 to 357 s each on 16 vCPUs (AMD EPYC)."]}